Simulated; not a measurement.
{"formula": "Zr5Fe4Rh", "space_group": "P4/mmm", "property": "plasma frequency and Fermi velocity", "method": {"name": "r²SCAN", "program": "The DFT code and BoltzTraP2 26.3.1", "known_error": "In our tests on 28 metals, its plasma frequencies missed the measured ones by 13% in the median and were mostly too high, most of all in the magnets Fe and FeSn, at 1.7 and 2.6 times the measured."}, "notes": ["BoltzTraP2 interpolated the bands from 304 irreducible k-points. The sums over the Fermi surface are at 300 K, without spin–orbit coupling. The plasma frequency is Drude's, unscreened. All electrons are taken to have one mean free path λ, which isn't calculated. Correlations that make electrons heavier are left out.", "These are the figures of the magnetic order that is given, and can change much with that order.", "The remaining notes are on the crystal's structure and ground state.", "r²SCAN puts the magnetic metals Cr, Fe and Co too low in energy beside many of their compounds, so one that has been made can seem unstable, most of all where that element is among its competing phases.", "r²SCAN can give a metal moments that are too large, or that the real one lacks, and can choose the wrong order."], "caution": "The crystal's structure or ground state is in some doubt; see the notes after the results.", "values": {"plasma_frequency_eV": 4.09, "rms_fermi_velocity_1e5_m_per_s": 3.84, "resistivity_times_mean_free_path_1e-16_ohm_m2": 13.0, "lowest_plasma_frequency_eV": 2.48, "highest_plasma_frequency_eV": 4.69, "resistivity_times_mean_free_path_along_best_axis_1e-16_ohm_m2": 10.0, "resistivity_times_mean_free_path_along_worst_axis_1e-16_ohm_m2": 31.7, "spin_polarisation_of_current_percent": 35}, "structure": {"cell": {"a": 3.225, "c": 16.204}, "sites": [["Zr", "1a", 0, 0, 0], ["Zr", "2g", 0, 0, 0.2002], ["Zr", "2g", 0, 0, 0.3953], ["Fe", "2h", 0.5, 0.5, 0.0999], ["Fe", "2h", 0.5, 0.5, 0.3018], ["Rh", "1d", 0.5, 0.5, 0.5]], "relaxed_in": "r²SCAN", "starting_structure": "a calculated one from the Alexandria database"}, "ground_state": {"method": "r²SCAN", "program": "dft", "energy_above_hull_meV_per_atom": 92, "magnetic_order": "ferrimagnetic", "kind_of_order_is_decided_in_this_method": false}, "notes_on_the_results": {"notes": ["The plasma frequency is 4.69 eV in the ab plane and 2.48 along c, with a root mean square of 4.09.", "The resistivity times λ is 10.0 × 10⁻¹⁶ Ω m² in the ab plane and 31.7 along c, with a harmonic mean of 13.0.", "The mean plasma frequency is 3.37 eV for the majority spin and 2.32 eV for the minority spin, which add in squares. In these sums the two spins have 0.30 and 0.43 states per eV and atom, with root-mean-square velocities of 4.94 and 2.84 × 10⁵ m/s. With one relaxation time, the current's spin polarisation is 35%, in favour of the majority spin.", "The remaining notes are on the crystal's structure and ground state.", "The magnetic order is undecided, since the lowest states are too close to rank with confidence."]}, "run_times": {"this_property": ["r²SCAN single point with band energies, 5 runs (10 atoms, 484 k-points, spin-polarised): from 16 s (bands at 56 k-points) to 35 s (bands at 320 k-points) on 16 vCPUs (AMD EPYC), summing to 2.2 min.", "BoltzTraP2, band interpolation and Boltzmann transport, 3 runs (10 atoms, 21 bands): from 11 s (56 irreducible k-points) to 14 s (304 irreducible k-points) on 4 vCPUs (AMD EPYC), summing to 37 s.", "Together these used 37 vCPU-minutes."]}}